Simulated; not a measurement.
{"fragment": "I", "formula": "I", "covered_by": "O*, 10 in the cell, or 10.7 a nm²", "face": "NiAl(110)", "about": "Part of a network of reactions for the thermal atomic layer deposition of NiAl on itself. The slab was cut from the crystal at rev-vdW-DF2's lattice (a = 2.881 Å), and is 6.2 Å thick, with its lowest 50% of atoms held and Al and Ni outermost. In rev-vdW-DF2 it had the lowest surface energy of 8 endings of 5 low-index faces that aren't polar, each in its smallest cell, at chemical potentials midway between those of the film's equilibria with its two neighbouring solids. In rev-vdW-DF2's tests of this slab with Cl, CO and an adatom, a finer k-mesh than the energies' moved an energy of adsorption by up to 0.02 eV (1.2%), a wider cell (where the site was the same) by 0.01 eV (1.1%), and more held layers by 0.04 eV (2.9%), where the percentages are of those energies' mean size.", "method": "Plane-wave PAW DFT in our DFT code. rev-vdW-DF2 made the structures and vibrations, from starts that learned potentials proposed, and r²SCAN+rVV10, optB88-vdW and RPBE are single points on those structures. optB88-vdW is close kin to rev-vdW-DF2, so their agreement shows little. RPBE has no dispersion, so it binds large fragments too weakly, to the slab and to each other. A star marks what is adsorbed. Energies are electronic, with no zero-point energy unless they say so. PET-MAD ran with D3 dispersion. The slab is Al32Ni32, with its lowest 32 atoms held, in a cell of 0.94 nm² by 22.5 Å, with a dipole correction. Its k-mesh is 2×2 shifted for structures and 3×3 for energies, which are extrapolated from a Gaussian smearing of 0.2 eV. Each energy had a search for lower electronic states. rev-vdW-DF2's also tested for a magnet, and the other methods have spin only where it found one. In a bond or a structure the slab's atoms are marked (s) and the layer's (l), and z is from the slab's highest atom under the layer alone. Atoms count as bonded within 1.22 times the sum of their covalent radii plus 0.1 Å, and hollows of different stacking aren't told apart. Wavenumbers are with the slab held still, so by the reduced mass the stretch of a bond to one of its atoms is too low, by up to about half where that atom is much the lighter. The layer is held still too, so the stretch of a heavy atom's bond to one of its light atoms can be several times too low. The layer's copies are spectators, and whatever the equation names is added to them. Every structure has that same count, which stay whole on the slab but are arranged anew, and its energy is taken against the layer alone, as its own search arranged it, which needn't be the lowest way. What is added can squeeze the spectators into the rest of a small cell, which can cost more than on a wide face at this coverage. Only a metal atom that is added, bare or in a complex, may bond to spectators, and not if one of its ligands is their like. Any other bond to one counts as another species, and so as another step. Whether such a layer would form, or last at a process's temperature, isn't tested here.", "the_layer_alone_in_rev-vdW-DF2": {"copies_by_their_bonds": {"O to 2 Al and 1 Ni": 8, "O to 2 Al": 2}, "it_rebuilds_the_face": "It moves atoms of the slab by up to about 1.0 Å."}, "known_errors": ["Against 9 binding energies of H, O and small molecules on Ru, Rh and Ir, derived from measurements, the mean absolute error was 0.33 eV (29% of the mean size) in rev-vdW-DF2, 0.49 (43%) in r²SCAN+rVV10, 0.33 (29%) in optB88-vdW and 0.29 (25%) in RPBE. In rev-vdW-DF2, all of them were too strong. RPBE's error is mostly that of NH₃ and two alkanes, which it binds too weakly or not at all. In rev-vdW-DF2, 7 differences between them of over 0.2 eV (0.61 on average) were 25% off, and 100% had the right sign. So rev-vdW-DF2 missed our pass mark (0.2 eV and 25%, with differences under 50% off and 85% right in sign). Trends between faces are barely tested. No measured case had a halogen, a precursor or a large ligand, or was on Mo or a compound.", "That check is of clean faces. Among spectators only two values were checked, water's binding among O on Ru and CO's barrier to burning among O on Rh (with 0.44 of a layer, against the measured 0.5), and the mean absolute error was 0.18 eV (20% of the mean size) in rev-vdW-DF2, 0.33 (37%) in r²SCAN+rVV10, 0.18 (21%) in optB88-vdW and 0.27 (30%) in RPBE. These are too few for a pass.", "A lower arrangement may exist. A fragment that is no step's reactant has seldom had such a start.", "Of 161 random states and tops on covered faces, a search twice as long from another seed found one lower by over 0.1 eV for 29 (18%), by 1.12 eV at most, and only a higher one for 25. It found one for 1 of the 2 that had none.", "In 14 random cases with no spin in the narrower cells, VASP's r²SCAN+rVV10 gave the saddles' heights over their two ends within 0.008 eV of this program's on average (1.0% of their mean size), and 0.04 eV at worst."], "search": "The learned potential PET-MAD relaxed 56 starts, and then 32 changes to the lowest. Another learned potential relaxed the lowest again. DFT relaxed 3 of the proposed structures.", "reaction": "I(g) → I*", "its_energy_eV": {"covered": {"rev-vdW-DF2": -2.43, "r²SCAN+rVV10": -2.76, "optB88-vdW": -2.31, "RPBE": -1.64, "range": "1.12 eV, 49% of their mean size (0.45 eV without RPBE)", "signs": "agree"}, "clean": {"rev-vdW-DF2": -2.74, "r²SCAN+rVV10": -2.9, "optB88-vdW": -2.68, "RPBE": -2.14}}, "rise_from_the_clean_face_eV": {"rev-vdW-DF2": 0.31, "r²SCAN+rVV10": 0.14, "optB88-vdW": 0.36, "RPBE": 0.5, "range": "0.36 eV, 110% of their mean size (0.22 eV without RPBE)", "signs": "agree"}, "in_rev-vdW-DF2": {"bonded": "I to 2 Al and 2 Ni", "bonded_on_the_clean_face": "I to 2 Al and 2 Ni", "bonds_to_the_slab_Å": {"I1–Ni(s)": [2.67, 2.88], "I1–Al(s)": [2.92, 2.92]}, "bader_charge_e": -0.34, "work_function_eV": {"the_layer_alone": 5.43, "with_it": 5.32}, "wavenumbers_cm-1": "50 85 107", "to_the_nearest_spectators_Å": ["I1–O(l) 3.27", "I1–O(l) 3.27", "I1–O(l) 3.49"], "structure_Å": "I1 0.00 0.00 1.33; Al(s) 1.98 -0.85 -0.64; Al(s) -1.46 1.58 -0.64; Ni(s) -0.57 -0.81 -1.15; Ni(s) 0.87 1.23 -1.12; O(l) -2.89 0.82 0.04; O(l) 1.73 -2.45 0.04; O(l) -1.03 3.11 0.12"}, "notes_on_the_results": {"doubts": ["I*, with the layer, moves an atom of the slab by about 1.22 Å, so it doesn't simply lie on the face as that was cut."]}, "run_times": ["a search for a fragment's layers with the learned potential PET-MAD (80 atoms): 1,300 s on 16 vCPUs (AMD EPYC).", "anneals by molecular dynamics, and relaxations with a learned potential, and not DFT (74 atoms): 142 s on one shared H100.", "relaxations with a learned potential, and not DFT, 2 runs (74 to 75 atoms): 1 to 2 s each on one shared H100.", "rev-vdW-DF2 relaxation of a slab in our DFT code, 8 runs (74 to 75 atoms): 39 to 85 s each on 16 vCPUs (AMD EPYC, Intel Xeon).", "rev-vdW-DF2 single point on a slab in our DFT code, with a search for lower electronic states, 3 runs (74 to 75 atoms): 23 to 170 s each on 16 vCPUs (AMD EPYC, Intel Xeon).", "a search for a fragment's poses with the learned potential PET-MAD (65 atoms): 44 s on 16 vCPUs (AMD EPYC).", "a search for a fragment's poses among spectators with the learned potential PET-MAD (75 atoms): 133 s on 16 vCPUs (AMD EPYC).", "r²SCAN+rVV10 single point on a slab in our DFT code, with a search for lower electronic states, 2 runs (74 to 75 atoms): 91 to 175 s each on 16 vCPUs (AMD EPYC, Intel Xeon).", "optB88-vdW single point on a slab in our DFT code, with a search for lower electronic states, 2 runs (74 to 75 atoms): 22 to 30 s each on 16 vCPUs (AMD EPYC).", "RPBE single point on a slab in our DFT code, with a search for lower electronic states, 2 runs (74 to 75 atoms): 21 to 30 s each on 16 vCPUs (AMD EPYC).", "rev-vdW-DF2 force constants of an adsorbate by finite differences in our DFT code (75 atoms): 108 s on 16 vCPUs (Intel Xeon)."]}